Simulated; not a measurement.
{"material": "NiAl(110) on TiSi(110) (FeB structure)", "family": "metal films on silicides and a germanide", "design": {"metal": "NiAl(110)", "substrate": "TiSi(110)"}, "interface": "NiAl(110) on TiSi(110) (FeB structure)", "metal_structure": "caesium chloride", "model": "A clean film on a clean face, at 0 K. It is strained to a common cell with at least six of its atoms to a layer, and never to a smaller one or a multiple of that, even where the two lattices match, so it usually meets the face at many different sites. The work of adhesion is the work to part them, or twice the metal's surface energy if that is less. The contact angle follows from it by the Young–Dupré equation.", "method": "r²SCAN+rVV10 with PAW at 450 eV, in the DFT code. The learned potential PET-MAD searched for the face's reconstruction and the film's placing, and DFT relaxed the lowest that it found, with the ceramic's lower half held and the film's outer layers rigid. There is no dipole correction. Each material's crystal and surface energy, and an insulator's band edges, were calculated once beforehand, and aren't among this design's timed runs.", "check_against_measurements": {"summary": "No measurement of wetting was found for these crystals, so the values are unchecked. On insulating oxides and halides, the same method's changes were 0.73 J/m² off, against 0.84 for predicting none.", "properties": {}}, "known_limit": "The work to part is the strained film's, while the metal's surface energy is the unstrained one. The contact angle, the cap on the work of adhesion and any interface energy therefore mix the two, and may be biased where the strain changes the film's area by over 5%, as it does in this cell. The size of that bias wasn't calculated.", "warnings": ["The film is perfectly ordered, and none of its elements is let gather at a face. Its contact angle is only formal."], "work_of_adhesion_J_per_m2": 2.73, "work_to_part_J_per_m2": 2.73, "work_to_part_before_sides_relax_J_per_m2": 3.13, "work_to_part_by_PET_MAD_J_per_m2": 2.33, "given_back_as_sides_relax_J_per_m2": {"film": 0.24, "ceramic": 0.16}, "contact_angle_degrees": 69, "metal_surface_energy_J_per_m2": 2.0, "ceramic_surface_energy_mean_of_both_faces_J_per_m2": 2.13, "first_layer_above_highest_ceramic_atom_angstrom": 1.73, "first_layer_to_nearest_ceramic_atom": {"Al–Ti": {"least_angstrom": 2.57, "mean_angstrom": 2.75, "film_atoms": 3, "film_atoms_near_the_least": 2, "near_means_within_angstrom": 0.35}, "Al–Si": {"least_angstrom": 2.52, "mean_angstrom": 2.74, "film_atoms": 3, "film_atoms_near_the_least": 2, "near_means_within_angstrom": 0.35}, "Ni–Ti": {"least_angstrom": 2.59, "mean_angstrom": 2.94, "film_atoms": 3, "film_atoms_near_the_least": 2, "near_means_within_angstrom": 0.35}, "Ni–Si": {"least_angstrom": 2.25, "mean_angstrom": 2.36, "film_atoms": 3, "film_atoms_near_the_least": 3, "near_means_within_angstrom": 0.35}}, "in_the_top_angstrom_of_a_cell_of_the_bare_face": "2 Ti and 2 Si", "area_angstrom2": 37.0, "film_principal_strains": [0.0624, 0.0067], "angle_as_laid_between_film_shortest_in_plane_bond_and_face_shortest_repeat_degrees": 0.0, "k_mesh": [5, 4, 1], "crystals": ["TiSi is indexed in Pnma, with a = 6.490 Å, b = 3.627 Å, c = 4.982 Å, as DFT relaxed it. It started from the Materials Project's entry mp-7092, which PET-MAD relaxed first.", "NiAl is indexed in Pm-3m, with a = 2.857 Å, as DFT relaxed it. It started from the Crystallography Open Database's entry 9008802, which PET-MAD relaxed first."], "structure_relaxed_by_PET_MAD": {"cell_angstrom": [[0.0, 4.982, 0.0], [-7.435, 0.0, 0.0], [0.0, 0.0, 27.199]], "elements": ["Ti", "Si", "Si", "Ti", "Ti", "Si", "Si", "Ti", "Ti", "Si", "Si", "Ti", "Ti", "Si", "Si", "Ti", "Ti", "Si", "Si", "Ti", "Ti", "Si", "Si", "Ti", "Al", "Al", "Al", "Ni", "Ni", "Ni", "Al", "Al", "Al", "Ni", "Ni", "Ni", "Al", "Al", "Al", "Ni", "Ni", "Ni", "Al", "Al", "Al", "Ni", "Ni", "Ni"], "positions_angstrom": [[-4.183, 0.537, 5.5], [-3.343, 3.033, 5.557], [-6.635, 0.743, 5.789], [-5.826, 3.125, 6.436], [-1.314, 1.878, 6.877], [-0.588, 4.31, 7.066], [-3.753, 1.825, 7.554], [-3.01, 4.371, 7.901], [-5.887, 0.645, 8.375], [-5.128, 3.234, 8.849], [-0.9, 0.722, 9.093], [-0.153, 3.131, 9.51], [-2.996, 1.866, 10.052], [-2.263, 4.302, 10.453], [-5.45, 1.746, 10.658], [-4.688, 4.347, 11.207], [-0.157, 0.662, 11.528], [-6.889, 3.165, 11.874], [-2.537, 0.726, 12.463], [-1.852, 3.194, 12.79], [-4.748, 1.866, 13.098], [-4.005, 4.261, 13.846], [-7.173, 1.963, 13.957], [-6.528, 4.502, 13.813], [-5.227, 5.517, 15.795], [-2.856, 6.924, 15.481], [-7.996, 8.518, 15.789], [-5.378, 7.975, 15.616], [-2.817, 4.426, 15.802], [-7.861, 5.986, 15.886], [-6.579, 6.98, 17.712], [-4.129, 8.608, 17.69], [-9.088, 5.238, 17.77], [-4.048, 6.144, 17.711], [-9.14, 7.698, 17.692], [-6.546, 4.47, 17.653], [-5.349, 5.276, 19.678], [-2.871, 6.937, 19.678], [-7.828, 8.597, 19.678], [-5.349, 7.767, 19.678], [-2.871, 4.446, 19.678], [-7.828, 6.106, 19.678], [-6.589, 6.937, 21.699], [-4.11, 8.597, 21.699], [-9.067, 5.276, 21.699], [-4.11, 6.106, 21.699], [-9.067, 7.767, 21.699], [-6.589, 4.446, 21.699]]}, "structure_relaxed_by_DFT": {"cell_angstrom": [[0.0, 4.982, 0.0], [-7.435, 0.0, 0.0], [0.0, 0.0, 27.199]], "elements": ["Ti", "Si", "Si", "Ti", "Ti", "Si", "Si", "Ti", "Ti", "Si", "Si", "Ti", "Ti", "Si", "Si", "Ti", "Ti", "Si", "Si", "Ti", "Ti", "Si", "Si", "Ti", "Al", "Al", "Al", "Ni", "Ni", "Ni", "Al", "Al", "Al", "Ni", "Ni", "Ni", "Al", "Al", "Al", "Ni", "Ni", "Ni", "Al", "Al", "Al", "Ni", "Ni", "Ni"], "positions_angstrom": [[-4.183, 0.537, 5.5], [-3.343, 3.033, 5.557], [-6.635, 0.743, 5.789], [-5.826, 3.125, 6.436], [-1.314, 1.878, 6.877], [-0.588, 4.31, 7.066], [-3.753, 1.825, 7.554], [-3.01, 4.371, 7.901], [-5.887, 0.645, 8.375], [-5.128, 3.234, 8.849], [-0.9, 0.722, 9.093], [-0.153, 3.131, 9.51], [-2.997, 1.862, 10.031], [-2.258, 4.299, 10.452], [-5.453, 1.741, 10.661], [-4.694, 4.336, 11.201], [-0.177, 0.658, 11.525], [-6.889, 3.158, 11.871], [-2.546, 0.714, 12.452], [-1.858, 3.181, 12.784], [-4.746, 1.869, 13.105], [-4.013, 4.262, 13.816], [-7.144, 1.98, 13.965], [-6.554, 4.514, 13.795], [-5.235, 5.553, 15.742], [-2.877, 6.928, 15.485], [-8.011, 8.508, 15.761], [-5.371, 8.032, 15.581], [-2.835, 4.42, 15.769], [-7.902, 5.966, 15.839], [-6.595, 6.981, 17.657], [-4.135, 8.623, 17.651], [-9.11, 5.237, 17.729], [-4.064, 6.158, 17.667], [-9.152, 7.695, 17.661], [-6.55, 4.473, 17.587], [-5.358, 5.276, 19.622], [-2.88, 6.937, 19.622], [-7.837, 8.598, 19.622], [-5.358, 7.767, 19.622], [-2.88, 4.446, 19.622], [-7.837, 6.107, 19.622], [-6.598, 6.937, 21.642], [-4.119, 8.598, 21.642], [-9.076, 5.276, 21.642], [-4.119, 6.107, 21.642], [-9.076, 7.767, 21.642], [-6.598, 4.446, 21.642]]}, "run_times": ["search of a film's placings with PET-MAD (48 atoms): 34 s on 16 vCPUs (AMD EPYC).", "r²SCAN+rVV10 relaxation of a slab, 5 runs (24 to 48 atoms): 34 to 116 s each on 16 vCPUs (AMD EPYC, Intel Xeon)."]}